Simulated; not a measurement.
{"formula": "Mg3Ag12Zn", "space_group": "P4/mmm", "property": "plasma frequency and Fermi velocity", "method": {"name": "r²SCAN", "program": "The DFT code and BoltzTraP2 26.3.1", "known_error": "In our tests on 28 metals, its plasma frequencies missed the measured ones by 13% in the median and were mostly too high, most of all in the magnets Fe and FeSn, at 1.7 and 2.6 times the measured."}, "notes": ["BoltzTraP2 interpolated the bands from 8976 irreducible k-points. The sums over the Fermi surface are at 300 K, without spin–orbit coupling. The plasma frequency is Drude's, unscreened. All electrons are taken to have one mean free path λ, which isn't calculated. Correlations that make electrons heavier are left out."], "structure": {"cell": {"a": 4.103, "c": 16.367}, "sites": [["Mg", "1a", 0, 0, 0], ["Mg", "2g", 0, 0, 0.2528], ["Ag", "1c", 0.5, 0.5, 0], ["Ag", "1d", 0.5, 0.5, 0.5], ["Ag", "2h", 0.5, 0.5, 0.2532], ["Ag", "4i", 0, 0.5, 0.1264], ["Ag", "4i", 0, 0.5, 0.3794], ["Zn", "1b", 0, 0, 0.5]], "relaxed_in": "r²SCAN", "starting_structure": "a calculated one from the Alexandria database"}, "values": {"plasma_frequency_eV": 8.01, "rms_fermi_velocity_1e5_m_per_s": 12.4, "resistivity_times_mean_free_path_1e-16_ohm_m2": 9.88, "lowest_plasma_frequency_eV": 7.7, "highest_plasma_frequency_eV": 8.16, "resistivity_times_mean_free_path_along_best_axis_1e-16_ohm_m2": 9.57, "resistivity_times_mean_free_path_along_worst_axis_1e-16_ohm_m2": 10.6}, "ground_state": {"method": "r²SCAN", "program": "dft", "energy_above_hull_meV_per_atom": 8, "magnetic_order": "none"}, "notes_on_the_results": {"notes": ["The plasma frequency is 8.16 eV in the ab plane and 7.70 along c, with a root mean square of 8.01. On their own k-mesh, these sums have 0.27 states per eV and atom at the Fermi level.", "The resistivity times λ is 9.57 × 10⁻¹⁶ Ω m² in the ab plane and 10.6 along c, with a harmonic mean of 9.88."]}, "run_times": {"this_property": ["r²SCAN single point with band energies, 35 runs (16 atoms, 196 k-points): from 9 s (bands at 40 k-points) to 1.9 min (bands at 320 k-points) on 16 vCPUs (Intel Xeon), summing to 31 min.", "BoltzTraP2, band interpolation and Boltzmann transport, 5 runs (16 atoms, 10 bands): from 14 s (40 irreducible k-points) to 26 s (1,248 irreducible k-points) on 4 vCPUs (AMD EPYC), summing to 92 s.", "BoltzTraP2, band interpolation and Boltzmann transport, 2 runs (16 atoms, 10 bands): 1.7 min (3,312 irreducible k-points) and 8.1 min (8,976 irreducible k-points) on 32 vCPUs.", "Together these used 14 vCPU-hours."]}}